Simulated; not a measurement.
{"formula": "C18H22N4O6", "space_group": "P-1", "property": "Bader charges", "method": {"name": "r²SCAN+rVV10, with Bader's analysis of the density", "program": "our DFT code", "known_error": "In our tests on over 100 crystals, our DFT code's and VASP's mean charges of an element differed by 0.01 e in the median, and by about 0.3 e at most, in perchlorates, where our DFT code's match a calculation with all the electrons."}, "notes": ["Sites are numbered by element in the order of the structure's list, and are given only where an element's atoms differ by 0.05 e or more.", "A Bader charge is not an oxidation state: in a salt it's usually smaller, and in an alloy it also counts how the atoms share the space.", "Our own script averages the atoms' charges, and gives any maximum of the density on a bond between two like atoms of a non-metal or metalloid to those atoms.", "The remaining notes are on the crystal's structure and ground state.", "In a crystal of molecules, the gap in r²SCAN+rVV10 was typically 35 to 45% narrower than by G₀W₀ in our tests."], "structure": {"cell": {"a": 4.988, "b": 5.277, "c": 16.575, "alpha": 100.09, "beta": 92.16, "gamma": 92.05}, "sites": [["C", "2i", 0.0336, 0.2426, 0.0797], ["C", "2i", 0.0769, 0.0766, 0.1423], ["C", "2i", 0.0791, 0.4853, 0.4611], ["C", "2i", 0.0949, 0.905, 0.7929], ["C", "2i", 0.117, 0.7773, 0.2606], ["C", "2i", 0.2446, 0.2476, 0.4523], ["C", "2i", 0.2804, 0.9009, 0.1391], ["C", "2i", 0.3002, 0.7489, 0.1991], ["C", "2i", 0.4343, 0.2166, 0.3833], ["H", "2i", 0.06, 0.5259, 0.5924], ["H", "2i", 0.1125, 0.0732, 0.4426], ["H", "2i", 0.1288, 0.6606, 0.3082], ["H", "2i", 0.2104, 0.6569, 0.4624], ["H", "2i", 0.2178, 0.4145, -0.0047], ["H", "2i", 0.2525, 0.7673, 0.7861], ["H", "2i", 0.2835, 0.0024, 0.6624], ["H", "2i", 0.3604, 0.2395, 0.5091], ["H", "2i", 0.432, 0.2545, 0.0532], ["H", "2i", 0.4189, 0.8801, 0.0897], ["H", "2i", 0.4545, 0.6098, 0.1991], ["O", "2i", 0.1904, 0.6667, 0.9302], ["O", "2i", 0.4073, 0.9782, 0.6139], ["O", "2i", 0.4426, 0.3508, 0.3303], ["N", "2i", 0.0752, 0.051, 0.7353], ["N", "2i", 0.2414, 0.2873, 0.0349]], "relaxed_in": "r²SCAN+rVV10", "starting_structure": "a measured one from the Crystallography Open Database"}, "values": {"mean_charges_e": {"C": 0.48, "H": 0.2, "O": -1.26, "N": -1.34}, "charges_of_unlike_sites_e": {"C1": 1.54, "C2": -0.02, "C3": 0.03, "C4": 0.58, "C5": 0.54, "C6": -0.01, "C7": -0.03, "C8": 0.0, "C9": 1.65, "H1": 0.01, "H2": 0.04, "H3": 0.13, "H4": 0.01, "H5": 0.5, "H6": 0.11, "H7": 0.63, "H8": 0.07, "H9": 0.49, "H10": 0.07, "H11": 0.09}, "mean_basin_volumes_Å3": {"C": 8.5, "H": 5.1, "O": 17.3, "N": 15.1}}, "ground_state": {"method": "r²SCAN+rVV10", "program": "our DFT code", "energy_above_hull_meV_per_atom": 150, "magnetic_order": "none"}, "notes_on_the_results": {"notes": ["The remaining notes are on the crystal's structure and ground state.", "Its volume ends 7% smaller than in the measured structure from which it began. The calculation leaves out thermal and zero-point expansion."]}, "run_times": {"this_property": ["Our DFT code, r²SCAN+rVV10 single point with Bader charges (50 atoms, 98 k-points): 38 s on 16 vCPUs (Intel Xeon)."]}}